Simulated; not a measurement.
{"formula": "CdGa2Te4", "space_group": "I-4", "property": "surface energy and band edges", "of": {"face": "(0 0 1)", "terminations": ["half a plane of Ga, with 2 Te at 1.31 Å beneath it as cut", "half a plane of Ga, with 2 Te at 1.31 Å beneath it as cut"]}, "method": {"name": "r²SCAN+rVV10 on a slab, with HSE06 for the band edges that are marked so", "program": "dft", "known_error": "In our tests on ten faces, ionisation energies were on average 0.4 eV off in HSE06 and 0.8 in r²SCAN, and up to 1.1 and 1.7 too low (MgO), and seven faces' affinities 0.3 and 0.4 eV off on average, and up to 0.9 and 1.2; the surface energy is untested."}, "notes": ["The band edges are the crystal's own, and leave out the face's states in the gap, which either side may hold.", "The cut leaves half of one plane on each side, and a face that ends in a whole plane can have very different values.", "The cut breaks 5.3 Ga–Te (2.64 Å) bonds per nm², for the two new faces together.", "The slab's two sides end in the same planes, but their atoms may lie differently, so its energy and stress are their means, and any pair of numbers has one for each.", "The slab is bare and stoichiometric. A learned potential (PET-OMat) chose its cut and starting positions, from which r²SCAN+rVV10 relaxed it, with its middle held. A reconstruction may have been missed.", "The remaining notes are on the crystal's structure and ground state.", "The gap in r²SCAN+rVV10 is typically 20 to 30% too narrow, by our tests.", "With spin–orbit coupling a gap in r²SCAN+rVV10 is usually too narrow, so it needn't be nearer the real one than the gap without."], "caution": "Some of these results are doubtful; see the notes after them.", "structure": {"cell": {"a": 6.166, "c": 11.767}, "sites": [["Cd", "2a", 0, 0, 0], ["Ga", "2b", 0, 0, 0.5], ["Ga", "2c", 0, 0.5, 0.25], ["Te", "8g", 0.2238, 0.2481, 0.6386]], "relaxed_in": "r²SCAN+rVV10", "starting_structure": "a measured one from the Crystallography Open Database", "slab": {"atoms": 56, "thickness_A": 23.5, "surface_cell": {"a": 6.17, "b": 12.33, "gamma": 90.0}}}, "values": {"mean_surface_energy_J_per_m2": 0.63, "ionisation_energy_eV": [5.3, 5.47], "electron_affinity_eV": [3.7, 3.86], "ionisation_energy_hse06_eV": [5.46, 5.66], "electron_affinity_hse06_eV": [3.45, 3.65], "filled_surface_states_above_valence_top_eV": 0.22, "empty_surface_states_below_conduction_bottom_eV": 0.56, "mean_tensile_surface_stress_averaged_over_directions_N_per_m": 0.8, "outer_atoms_move_out_from_slab_middle_A": [{"Ga": -0.16}, {"Ga": -1.52}]}, "ground_state": {"method": "r²SCAN+rVV10", "program": "dft", "energy_above_hull_meV_per_atom": 0, "magnetic_order": "none"}, "notes_on_the_results": {"notes": ["Relaxing forms new Te–Te bonds of 2.83 Å.", "It moves Ga atoms by up to 1.5 Å, so the values are of a face that has rearranged, and may no longer end as it was cut.", "The values leave out spin–orbit coupling, which takes the crystal's gap from 1.60 to 1.33 eV, and can move both band edges.", "Another cut of this face, which the learned potential puts about as low or lower, wasn't calculated to the end or failed a check."]}, "run_times": {"this_property": ["The learned potential PET-OMat, first guess at the structure, which DFT may not use (7 atoms): 7 s on 4 vCPUs (AMD EPYC).", "The learned potential PET-OMat, screening and relaxations of candidate slabs, 4 runs (at most 128 atoms): from 66 s (1 face) to 4.0 min (13 faces) on 16 vCPUs, summing to 8.0 min.", "r²SCAN+rVV10 single point, 26 runs: from 11 s (14 atoms, 40 k-points) to 3.1 min (56 atoms, 45 k-points, cell with vacuum) on 16 vCPUs (AMD EPYC), summing to 31 min.", "r²SCAN+rVV10 single point, 4 runs: from 10 s (7 atoms, 54 k-points) to 23 s (14 atoms, 45 k-points) on 4 vCPUs (AMD EPYC), summing to 62 s.", "r²SCAN+rVV10 single point, 2 runs (7 atoms): 40 s (64 k-points) and 2.1 min (960 k-points) on 4 vCPUs.", "r²SCAN+rVV10 relaxation in a fixed cell, 4 runs (cell with vacuum): from 81 s (56 atoms, 4 k-points, 9 steps) to 3.3 min (84 atoms, 4 k-points, 9 steps) on 16 vCPUs (AMD EPYC), summing to 8.4 min.", "r²SCAN+rVV10 single point with band energies, 2 runs (cell with vacuum): 3.6 min (56 atoms, 15 k-points, bands at 17 k-points) and 5.5 min (84 atoms, 6 k-points, bands at 14 k-points) on 16 vCPUs (AMD EPYC).", "r²SCAN+rVV10 single point with band energies, 2 runs (7 atoms, bands at 1 k-point): 6 s (32 k-points) and 8 s (4×4×4 k-mesh) on 4 vCPUs (AMD EPYC).", "HSE06 single point with band energies (7 atoms, 4×4×4 k-mesh, bands at 1 k-point): 20 s on 16 vCPUs (AMD EPYC 9R45).", "HSE06 single point, 2 runs (cell with vacuum): 3.7 min (56 atoms, 4 k-points) and 4.5 min (42 atoms, 6 k-points) on 16 vCPUs (AMD EPYC).", "Together these used 18 vCPU-hours.", "These runs were for 8 cuts of its faces together."]}}